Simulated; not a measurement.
{"formula": "Li6NBr3", "space_group": "Ibca", "property": "point defect", "of": {"defect": "Pm on Li's site", "site": ["Li", "16f", 0.1839, 0.1442, 0.6934]}, "method": {"name": "r²SCAN supercell at one k-point, searched from several starting structures in PBEsol, corrected for its size, and set against HSE06's band edges, with the 4f electrons of Pm held in the core, as many as Pm³⁺ has", "program": "VASP 6.6.1, with our DFT code for the band edges and the permittivity, and pydefect 0.10.1 for the correction", "known_error": "This sort of defect wasn't checked systematically, but donors' levels deeper than 0.1 eV were 0.4 eV from measured ones on average, and anion vacancies' 0.6 eV; any level at which the 4f shell of Pm gains or loses an electron is missing, and so is any charge that needs one; formation energies were 0.5 eV off for Schottky and Frenkel pairs, nearly all in halides, and a like calculation of neutral oxygen vacancies was 0.8 eV off."}, "notes": ["The 4f electrons of Pm are held in the core, so any band edge, level or trapping that they would bring is left out.", "The remaining notes are on the crystal's structure and ground state.", "The gap in r²SCAN is typically 20 to 30% too narrow, by our tests."], "caution": "Some of these results are doubtful; see the notes after them.", "structure": {"cell": {"a": 11.409, "b": 11.508, "c": 22.569}, "sites": [["Li", "16f", 0.0649, 0.1058, 0.0578], ["Li", "16f", 0.1066, 0.1114, 0.4646], ["Li", "16f", 0.1123, 0.0667, 0.9465], ["Li", "16f", 0.1358, 0.142, 0.2191], ["Li", "16f", 0.1462, 0.1792, 0.8067], ["Li", "16f", 0.1839, 0.1442, 0.6934], ["N", "8a", 0, 0, 0], ["N", "8b", 0.25, 0.25, 0.25], ["Br", "8c", 0.4713, 0, 0.25], ["Br", "8d", 0.25, 0.2306, 0], ["Br", "8e", 0, 0.25, 0.1368], ["Br", "8e", 0, 0.25, 0.3857], ["Br", "16f", 0.231, 0.0102, 0.127]], "relaxed_in": "r²SCAN", "starting_structure": "a calculated one from the Materials Project"}, "values": {"host_band_gap_eV": 3.49, "stable_charges": [2, 1, 0, -1], "transition_levels": [{"charges": "+2/+1", "above_valence_band_eV": 2.25, "below_conduction_band_eV": 1.23}, {"charges": "+1/0", "above_valence_band_eV": 3.07, "below_conduction_band_eV": 0.42}, {"charges": "0/-1", "above_valence_band_eV": 3.47, "below_conduction_band_eV": 0.02}], "formation_energy_with_fermi_level_at_valence_band_top_eV": {"+2": -2.08, "+1": 0.17, "0": 3.24, "-1": 6.71, "-2": 10.83}, "formation_energy_with_fermi_level_in_mid_gap_eV": 1.4, "growth_for_these_energies": {"favours_the_defect": "most", "chemical_potentials_from_elements_at_0_K_eV": {"Pm": -1.36, "Li": 0.0}, "in_equilibrium_with": ["the phases into which the crystal would decompose, in its place", "elemental Li", "solid LiBr from the Materials Project", "solid Li₅NBr₂ from the Materials Project", "solid PmN from the Materials Project"]}, "unpaired_electrons_outside_4f_shells": {"+2": 0, "+1": 1, "0": 2, "-1": 1}, "capture_of_a_carrier": {"charge_before": 1, "captures": "hole", "zero_phonon_line_eV": 2.25, "relaxation_energy_eV": 1.08, "mean_phonon_energy_meV": 36, "huang_rhys_factor": null, "classical_barrier_to_nonradiative_capture_eV": 0.32, "emission_peak_if_radiative_eV": 1.18, "emission_width_at_300_K_eV": 0.6}}, "ground_state": {"method": "r²SCAN", "program": "our DFT code", "energy_above_hull_meV_per_atom": 8, "magnetic_order": "none"}, "notes_on_the_results": {"notes": ["Charges from +2 to −2 were calculated, in a supercell of 80 atoms whose images lie 11.4 Å apart. There, at one mean-value k-point, away from Γ, VASP relaxed 20 defect structures with PBEsol, and then, with r²SCAN, the best at each charge that the defect held. A relaxation stops, often at its first step in the second functional, once it is predicted to gain under 4 meV more in the first or 8 meV in the second, and that gain is counted. One that runs out of steps may have up to 50 meV left. The size correction (after Kumagai and Oba) uses a static permittivity of 8.0 to 8.2 by axis. Of three sites it is on the one that is lowest at a charge of +2, by 0.22 and 0.27 eV in PBEsol. Its other charges were started only there, and on another site its levels may differ. Of the six sites that Li has, only three were calculated.", "Aligned by the mean electrostatic potential, HSE06's valence-band top lies 0.59 eV below r²SCAN's, and its conduction-band bottom 0.03 eV above r²SCAN's, whose gap is 2.86 eV with the supercell's settings. Unless it is said below, a deep level stays put while those edges move, so its depth changes by that edge's shift.", "At a charge of +2, it has 1 N at 2.14 Å and 2 Br at 2.90 to 2.96 Å, where Li had 1 N at 1.92 Å and 3 Br at 2.52 to 2.74 Å (of which 1 Br is now 3.23 Å away), and lies 1.0 Å off the site, and one Li atom has moved 1.1 Å away from the defect's site. At a charge of +1, with one unpaired electron and 71% of the atoms' spin on one Pm, it has 1 N at 2.15 Å and 2 Br at 2.99 to 3.03 Å, where Li had 1 N at 1.92 Å and 3 Br at 2.52 to 2.74 Å (of which 1 Br is now 3.15 Å away), and lies 0.8 Å off the site, and one Li atom has moved 1.5 Å off its site. At a charge of 0, with two unpaired electrons and 63% of the atoms' spin on one Pm, it has 1 N at 2.17 Å and 3 Br at 3.00 to 3.08 Å, where Li had 1 N at 1.92 Å and 3 Br at 2.52 to 2.74 Å, and lies 0.3 Å off the site, and one Li atom has moved 1.2 Å away from the defect's site. At a charge of −1, with one unpaired electron and 54% of the atoms' spin on one Pm, it has 1 N at 2.17 Å and 2 Br at 3.06 Å, where Li had 1 N at 1.92 Å and 3 Br at 2.52 to 2.74 Å (of which 1 Br is now 3.20 Å away), and lies 0.4 Å off the site, and one Li atom has moved 1.3 Å away from the defect's site.", "These energies put the crystal 8 meV per atom above its competing phases of other formulas, which is within the functional's error, so it is taken as level with them, which narrows the chemical potentials' range or fixes them.", "At a charge of +1 the defect can capture a hole from the valence-band top, which frees 2.25 eV. The atoms then move, by 10.6 amu^½ Å in mass-weighted distance, and give 1.08 eV to phonons, so the emission peaks at 1.18 eV. Of that relaxation, 0.28 eV is the correction for the cell's size, mostly for the ions' polarisation beyond it. The motion and its forces are only those within the cell. By the forces that set off that motion, the phonons' mean energy is 36 meV, and so the Huang–Rhys factor is 30. That makes the band 0.46 eV wide at half its height in the cold, and 0.60 eV at 300 K. The two states' parabolas cross 0.32 eV up, which is the classical barrier to capture without light. Any error in HSE06's gap passes into these energies. Stiff modes rule the phonons' mean energy, and far softer ones the atoms' motion, so that Huang–Rhys factor can't be trusted. This isn't the light of a transition within Pm's own d or f shells, which wasn't calculated. The hole is taken from its band's edge, though by this method it first traps itself in this crystal, by 0.74 eV, which would lower the zero-phonon line by as much. In our tests in GaN, this method's emission peaks were 0.15 to 0.9 eV too low.", "Br₂ and N₂ are taken as no richer than at 1000 K and 1 bar, and all else is at 0 K. With the Fermi level less than 1.04 eV above the valence-band top its energy is below zero, so it would form until it had pushed the Fermi level back.", "At a charge of −2, where it isn't stable, the last carriers may be the band's own, which only so small a cell holds near the defect. The level (0/−1) lies inside r²SCAN's own conduction band, and would leave the gap if it moved with that edge to HSE06's. The level (0/−1) lies so near the conduction-band bottom that the charge −1 may not be stable. Each charge's spin was chosen at a k-point that splits degenerate levels, and in PBEsol unless another came close there, so a higher one may be the true one. Only the nearest neighbours are listed, so longer bonds may be left out. HSE06 often makes so wide a gap too narrow, by a few tenths of an eV or, in the widest, by over 2 eV, so levels may lie further from one edge or both than is given, and one just inside the true gap may be missed. The edges' error also passes into the formation energies of charged states, and of those with a shallow or localised carrier."]}, "run_times": {"this_property": ["Our DFT code, r²SCAN single point (80 atoms, 9 k-points): 12 s on 16 vCPUs (AMD EPYC).", "Our DFT code, HSE06 single point (80 atoms, 4 k-points): 5.3 min on 32 vCPUs (AMD EPYC).", "Our DFT code, r²SCAN single point with band energies (80 atoms, 16 k-points, bands at 4 k-points): 20 s on 16 vCPUs (AMD EPYC).", "Our DFT code, r²SCAN DFPT Γ-point phonons, permittivity and Born charges with their ground state (80 atoms, 16 k-points, further k-points of its own for the field's response): 9.6 min on 16 vCPUs (AMD EPYC).", "pydefect, finite-size charge corrections, 21 runs: 2 to 4 s each on 4 vCPUs, summing to 58 s.", "Its runs, timed or not, include those on the perfect crystal, and any on an element, but not those behind its hull of competing phases."]}}